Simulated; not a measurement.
{"formula": "SrCuGaF6", "space_group": "C2", "property": "Bader charges", "method": {"name": "r²SCAN, with Bader's analysis of the density", "program": "our DFT code", "known_error": "In our tests on over 100 crystals, our DFT code's and VASP's mean charges of an element differed by 0.01 e in the median, and by about 0.3 e at most, in perchlorates, where our DFT code's match a calculation with all the electrons."}, "notes": ["A Bader charge is not an oxidation state: in a salt it's usually smaller, and in an alloy it also counts how the atoms share the space.", "Our own script averages the atoms' charges, and gives any maximum of the density on a bond between two like atoms of a non-metal or metalloid to those atoms.", "The remaining notes are on the crystal's structure and ground state.", "r²SCAN puts Cu's and Ag's filled d levels too high, so such a compound's gap is typically 1 to 2 eV too narrow, and can close."], "structure": {"cell": {"a": 5.4, "b": 9.529, "c": 5.029, "beta": 92.37}, "sites": [["Sr", "2a", 0, 0, 0], ["Cu", "2b", 0, 0.3343, 0.5], ["Ga", "2b", 0, 0.673, 0.5], ["F", "4c", 0.1687, 0.5364, 0.3066], ["F", "4c", 0.1676, 0.8202, 0.3128], ["F", "4c", 0.24, 0.1802, 0.2406]], "relaxed_in": "r²SCAN", "starting_structure": "a calculated one from the Alexandria database"}, "values": {"mean_charges_e": {"Sr": 1.76, "Cu": 0.82, "Ga": 2.2, "F": -0.8}, "mean_basin_volumes_Å3": {"Sr": 18.0, "Cu": 13.9, "Ga": 6.4, "F": 15.1}}, "ground_state": {"method": "r²SCAN", "program": "our DFT code", "energy_above_hull_meV_per_atom": 119, "magnetic_order": "none"}, "run_times": {"this_property": ["Our DFT code, r²SCAN single point with Bader charges (9 atoms, 300 k-points): 31 s on 4 vCPUs (AMD EPYC)."]}}